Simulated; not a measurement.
{"formula": "Ir3In2Sn2", "space_group": "C2/m", "property": "plasma frequency and Fermi velocity", "method": {"name": "r²SCAN", "program": "The DFT code and BoltzTraP2 26.3.1", "known_error": "In our tests on 28 metals, its plasma frequencies missed the measured ones by 13% in the median and were mostly too high, most of all in the magnets Fe and FeSn, at 1.7 and 2.6 times the measured."}, "notes": ["BoltzTraP2 interpolated the bands from 1132 irreducible k-points. The sums over the Fermi surface are at 300 K, without spin–orbit coupling. The plasma frequency is Drude's, unscreened. All electrons are taken to have one mean free path λ, which isn't calculated. Correlations that make electrons heavier are left out."], "structure": {"cell": {"a": 12.616, "b": 4.229, "c": 5.516, "beta": 107.25}, "sites": [["Ir", "2a", 0, 0, 0], ["Ir", "4i", 0.2161, 0, 0.3474], ["In", "4i", 0.1773, 0, 0.8251], ["Sn", "4i", 0.4352, 0, 0.6864]], "relaxed_in": "r²SCAN", "starting_structure": "a calculated one from the Alexandria database"}, "values": {"plasma_frequency_eV": 4.03, "rms_fermi_velocity_1e5_m_per_s": 4.5, "resistivity_times_mean_free_path_1e-16_ohm_m2": 15.1, "lowest_plasma_frequency_eV": 2.61, "highest_plasma_frequency_eV": 5.03, "resistivity_times_mean_free_path_along_best_axis_1e-16_ohm_m2": 9.54, "resistivity_times_mean_free_path_along_worst_axis_1e-16_ohm_m2": 30.5}, "ground_state": {"method": "r²SCAN", "program": "dft", "energy_above_hull_meV_per_atom": 114, "magnetic_order": "none"}, "notes_on_the_results": {"notes": ["The plasma frequency is 5.03 eV along b, 4.07 at 2° from c and 2.61 at 2° from the normal to the bc plane, with a root mean square of 4.03. On their own k-mesh, these sums have 0.62 states per eV and atom at the Fermi level.", "The resistivity times λ is 9.54 × 10⁻¹⁶ Ω m² along b, 16.3 at 2° from c and 30.5 at 2° from the normal to the bc plane, with a harmonic mean of 15.1."]}, "run_times": {"this_property": ["r²SCAN single point with band energies, 5 runs (7 atoms, 315 k-points): from 10 s (bands at 432 k-points) to 49 s (bands at 1,132 k-points) on 16 vCPUs, summing to 1.7 min.", "BoltzTraP2, band interpolation and Boltzmann transport, 3 runs (7 atoms, 5 bands): from 4 s (164 irreducible k-points) to 8 s (1,132 irreducible k-points) on 4 vCPUs (Intel Xeon), summing to 16 s.", "Together these used 29 vCPU-minutes."]}}